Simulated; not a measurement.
{"formula": "V2MoB4", "space_group": "Immm", "property": "optical response and colour of a metal", "method": {"name": "r²SCAN", "program": "our DFT code", "known_error": "In our tests on 21 metals, its reflectance near 633 nm missed the measured one by 4 percentage points in the median, but by 19 to 28 in copper, TiN and AuAl₂, and in an earlier test by 38 in VN."}, "notes": ["The spectrum is that of independent particles, without local fields or spin–orbit coupling. The free electrons' damping isn't calculated, but taken as 0.1 eV. The transitions between bands are smeared by 0.1 eV, and their lifetimes, which would smooth peaks and dips, are left out.", "A reflectance is a flat surface's at normal incidence, and the colour is that of its mirror reflection in daylight. They and ε are means over polarisations. The film is free-standing and has that mean ε, and the sunlight is AM1.5G. The sphere is far smaller than the wavelength, and a value for a range is a mean over photon energy.", "The lowest plasmon is taken as the first energy at which ε₁ rises through zero with an ε₂ under 2, or under 5 if that zero is sharp. The strongest peak of energy loss can lie far higher. Over 8 eV ε₁ often grazes zero, so the plasmon can be many eV wide, and another zero could have counted. Its energy hasn't been tested against measurement."], "values": {"unscreened_plasma_energy_of_free_electrons_eV": 5.2, "least_unscreened_plasma_energy_over_polarisations_eV": 4.74, "polarisation_of_plasmon_and_onset": "along a", "lowest_plasmon_eV": 23.94, "interband_onset_eV": null, "reflectance_percent": {"450 nm": 50, "550 nm": 52, "633 nm": 55, "650 nm": 56}, "permittivity_at_633_nm": {"ε1": -1.5, "ε2": 19}, "interband_ε2": {"0.5 eV": 81, "0.75 eV": 54, "1 eV": 36, "1.25 eV": 31, "1.5 eV": 27, "2 eV": 19, "3 eV": 15, "5 eV": 9.5}, "plasmonic_quality_−ε1/ε2_at_633_nm": 0.08, "colour_CIELAB": {"L*": 78, "a*": 0, "b*": 3, "C*": 3}, "sunlight_absorbed_by_an_opaque_piece_percent": 39, "daylight_through_a_10_nm_film_percent": 23, "width_of_hyperbolic_range_eV": 0.0, "absorption_of_a_small_sphere_in_water_um2_per_um3": {"400 to 700 nm": 14, "700 to 1350 nm": 4.9}, "mean_interband_ε2_from_800_to_2500_nm": 42}, "structure": {"cell": {"a": 3.009, "b": 3.087, "c": 13.321}, "sites": [["V", "4i", 0, 0, 0.1873], ["Mo", "2b", 0, 0.5, 0.5], ["B", "4i", 0, 0, 0.359], ["B", "4j", 0.5, 0, 0.4313]], "relaxed_in": "r²SCAN", "starting_structure": "a calculated one from the Alexandria database"}, "ground_state": {"method": "r²SCAN", "program": "our DFT code", "energy_above_hull_meV_per_atom": 52, "magnetic_order": "none"}, "repeats": [{"of": "a metal's optical spectrum", "report": ["Where the record gives no value, any figure that this repeat has for it isn't a value either.", "Optical spectrum by independent particles, in VASP with r²SCAN, on the structure that r²SCAN relaxed in our DFT code, without local fields or spin–orbit coupling. It takes from our DFT code what the highest bands add to ε₁. The free electrons' damping isn't calculated, but taken as 0.1 eV. VASP smears the transitions by 0.18 eV, against 0.1 in our DFT code, so more of the lowest ones' absorption can show at 0.5 eV. VASP's usual k-meshes left some of the spectrum's values unsettled, so they are all from a denser run.", "The free electrons' plasma energy is 5.18 eV (5.6 along a, 4.8 along b and 5.1 along c). The plasmon is given for light polarised along a, where the crystal conducts best. That polarisation's ε₁ first rises through zero at 2.91 eV, but with an ε₂ of 13 that is too damped to count as a plasmon. The lowest zero that is sharp, or has little loss, is the plasmon at 23.84 eV.", "The transitions between bands give a mean ε₂ of 80 at 0.5 eV, 37 at 1 eV, 19 at 2 eV, 15 at 3 eV and 9.7 at 5 eV. For light polarised along a, their ε₂ is already over 1 at 0.3 eV, the lowest energy that is looked at, so no onset is given. A clear window, in which it stays under 1 just above the plasmon, is looked for only where the plasmon lies under 5 eV.", "At 633 nm (1.96 eV) the mean ε is −1.8 + 20i, so that −ε₁/ε₂ is 0.09, and a flat surface reflects 55%, as a mean over polarisations.", "It reflects 50% at 450 nm, 52% at 550 nm and 56% at 650 nm. In daylight that is a lightness L* of 78, with a* = 0 (red is positive and green negative) and b* = 3 (yellow is positive and blue negative), for a chroma of 3.", "An opaque piece absorbs 39% of sunlight (AM1.5G), and a free film 10 nm thick, with its ε averaged over directions, would pass 23% of daylight.", "A sphere of it in water, far smaller than the wavelength, has a cross-section for absorption, in μm² for each μm³, of 14 from 400 to 700 nm and 4.8 from 700 to 1350 nm, as means over photon energy. It has no strong, clear peak between 0.5 and 5 eV, but rises to 45 by 5 eV. The sphere's plasmon needs ε₁ near −3.5 and a small ε₂.", "From 800 to 2500 nm the transitions between bands give a mean ε₂ of 43. Within that range their ε₂ is 80 at 0.5 eV, 54 at 0.75 eV, 37 at 1 eV, 31 at 1.25 eV and 27 at 1.5 eV.", "From 2.01 eV to 3.29 eV, ε₁ is negative for one polarisation and positive for another, and that is the widest of several such stretches. But to count as hyperbolic it has to be larger in size than ε₂ in both, and no such range is 0.05 eV wide. Within that stretch it comes nearest at 2.12 eV, where ε is −1.8 + 17i along a, 2.1 + 19i along b and −0.04 + 20i along c.", "These values are from the mean of the spectra on several k-meshes, whose plasma energies are 5.2, 5.2 and 5.2 eV."]}], "notes_on_the_results": {"notes": ["The free electrons' plasma energy is 5.20 eV (5.7 along a, 4.7 along b and 5.2 along c). The plasmon is given for light polarised along a, where the crystal conducts best. That polarisation's ε₁ first rises through zero at 2.82 eV, but with an ε₂ of 14 that is too damped to count as a plasmon. The lowest zero that is sharp, or has little loss, is the plasmon at 23.94 eV.", "For light polarised along a, the ε₂ of the transitions between bands is already over 1 at 0.3 eV, the lowest energy that is looked at, so no onset is given. A clear window, in which it stays under 1 just above the plasmon, is looked for only where the plasmon lies under 5 eV.", "At 633 nm, by axis, ε is −3.7 + 17i along a, −1.0 + 20i along b and 0.15 + 20i along c.", "The absorption of a small sphere of it in water has no strong, clear peak between 0.5 and 5 eV, but rises to 45 μm² per μm³ by 5 eV. The sphere's plasmon needs ε₁ near −3.5 and a small ε₂.", "From 1.95 eV to 3.25 eV, ε₁ is negative for one polarisation and positive for another, and that is the widest of several such stretches. But to count as hyperbolic it has to be larger in size than ε₂ in both, and no such range is 0.05 eV wide. Within that stretch it comes nearest at 2.40 eV, where ε is −2.1 + 16i along a, 4.3 + 23i along b and −1.3 + 17i along c."]}, "run_times": {"this_property": ["Our DFT code, r²SCAN single point with independent-particle optics (7 atoms, 1,125 k-points, 65 bands, k·p interpolation between the k-points): 49 s on 4 vCPUs (AMD EPYC)."]}}